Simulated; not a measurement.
{"formula": "YAgSe2", "space_group": "P2_12_12_1", "property": "elastic stiffness", "method": {"name": "r²SCAN, from the stresses under strains of about 1% with the atoms relaxed, at 0 K", "program": "dft", "known_error": "In our tests of r²SCAN on semiconductors and insulators without moments, the bulk modulus was typically 6% from the measured one (167 crystals), and the shear modulus 4%, mostly too high (57)."}, "notes": ["The constants are the independent ones, in Voigt's notation, with x along a and y in the plane of a and b.", "The first three moduli are a polycrystal's, as Hill's means of Reuss's and Voigt's bounds, and they give the sound speeds and the Debye temperature. The hydrostatic bulk modulus is a single crystal's, in the limit of zero pressure. The minimum conductivity is Cahill's estimate of what vibrations alone would carry in the same solid fully disordered, at high temperature, and isn't the crystal's.", "An elastically stable crystal can still have unstable vibrations.", "The remaining notes are on the crystal's structure and ground state.", "A real form can lie above another if it is made at high pressure or temperature. DFT can also misrank two forms, as r²SCAN puts rutile above anatase, and hcp Co above bcc.", "r²SCAN puts Cu's and Ag's filled d levels too high, so such a compound's gap is typically 0.6 to 1.1 eV too narrow, and can close."], "structure": {"cell": {"a": 4.243, "b": 6.821, "c": 13.787}, "sites": [["Ag", "4a", 0.005, 0.2051, 0.3743], ["Y", "4a", 0.2302, 0.7055, 0.3725], ["Se", "4a", 0.2305, 0.5905, 0.7262], ["Se", "4a", 0.2349, 0.991, 0.5258]], "relaxed_in": "r²SCAN", "starting_structure": "a calculated one from the Materials Project"}, "values": {"bulk_modulus_GPa": 57.0, "shear_modulus_GPa": 24.2, "young_modulus_GPa": 63.6, "poisson_ratio": 0.31, "elastically_stable": true, "elastic_constants_GPa": {"C11": 79.0, "C12": 38.1, "C13": 44.3, "C22": 81.6, "C23": 47.0, "C33": 98.1, "C44": 28.7, "C55": 27.7, "C66": 22.7}, "density_g_per_cm3": 5.91, "hydrostatic_bulk_modulus_GPa": 56.4, "bulk_modulus_bounds_GPa": [56.4, 57.5], "shear_modulus_bounds_GPa": [24.0, 24.4], "universal_anisotropy_index": 0.12, "bulk_over_shear_modulus": 2.35, "young_moduli_along_x_y_z_GPa": [54.2, 54.3, 62.9], "linear_compressibilities_along_x_y_z_per_TPa": [7.38, 6.71, 3.65], "longitudinal_sound_speed_km_per_s": 3.89, "transverse_sound_speed_km_per_s": 2.02, "mean_sound_speed_km_per_s": 2.26, "debye_temperature_K": 231, "minimum_lattice_thermal_conductivity_W_per_m_K": 0.52}, "measured": ["Measured: density 5.79 g/cm³ (orthorhombic, AgErSe2 type, X-ray density)."], "ground_state": {"method": "r²SCAN", "program": "dft", "energy_above_hull_meV_per_atom": 10, "magnetic_order": "none"}, "notes_on_the_results": {"notes": ["The remaining notes are on the crystal's structure and ground state.", "The crystal lies 10 meV per atom above another structure of this formula, one built by analogy with a form of YAgTe₂, in space group P-42_1m."]}, "run_times": {"this_property": ["r²SCAN relaxation in a fixed cell for the elastic constants, 7 runs (16 atoms, 60 k-points): from 27 s (4 steps) to 46 s (5 steps) on 16 vCPUs (AMD EPYC), summing to 4.6 min."]}}